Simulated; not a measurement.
{"formula": "AuRuF6", "space_group": "C2/m", "property": "altermagnetism and spin splitting", "method": {"name": "r²SCAN+rVV10", "program": "dft", "known_error": "Its classing of a given order agreed with a second analysis for all 137 antiferromagnets in our tests, so it is as sure as the calculated order and structure."}, "notes": ["In the calculated order, spins are opposed in all of the Ru–Ru pairs at 4.79 Å and in none at 4.84 Å. The real crystal's pattern can be another.", "The values leave out spin–orbit coupling.", "The remaining notes are on the crystal's structure and ground state.", "Without a U, the gap in r²SCAN+rVV10 of a compound with moments on an open d shell can be several times too narrow.", "With spin–orbit coupling a gap in r²SCAN+rVV10 is usually too narrow, so it needn't be nearer the real one than the gap without.", "The magnetic orders were compared without spin–orbit coupling, which is strong on Ru, and can change which is lowest.", "r²SCAN+rVV10 can choose the wrong magnetic order, or give one to a crystal that really has none."], "structure": {"cell": {"a": 5.824, "b": 7.724, "c": 4.793, "beta": 94.38}, "sites": [["Au", "2a", 0, 0, 0], ["Ru", "2d", 0, 0.5, 0.5], ["F", "4i", 0.2071, 0, 0.6509], ["F", "8j", 0.1121, 0.3322, 0.7558]], "relaxed_in": "r²SCAN+rVV10", "starting_structure": "a calculated one from the Alexandria database"}, "values": {"is_altermagnet": false, "largest_spin_moment_within_a_sphere_μB": 1.54}, "ground_state": {"method": "r²SCAN+rVV10", "program": "dft", "energy_above_hull_meV_per_atom": 57, "magnetic_order": "antiferromagnetic"}, "notes_on_the_results": {"notes": ["It isn't an altermagnet, since a translation takes one spin's atoms to the other's, which makes the two spins' bands the same at every k-point. None of the orders that were searched is one."]}}